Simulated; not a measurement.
{"material": "amorphous Ge₁₉Te₆₃Se₁₈", "family": "selector and phase-change alloys", "design": {"base": "Te", "second": "Ge", "second_percent": 19, "third": "Se", "third_percent": 18, "fourth": null, "fourth_percent": 0}, "nominal_atomic_percent": {"Ge": 19.0, "Se": 18.0, "Te": 63.0}, "method": "One cell of this glass, which learned potentials quenched from the melt and DFT then relaxed. One cell's values scatter about the glass's. The melts were cooled under a load, which was chosen to bring six trial glasses near their measured densities. So fast a quench leaves more disorder than a real glass has, and the composition may really crystallise or unmix. VASP then calculated the cells in r²SCAN+rVV10 at one k-point, without spin. A cell counts as relaxed if no force is over 0.15 eV/Å. A learned potential proposes how the ions follow a strain or a field, and directions in which it slides are pinned. That can leave one cell's modulus a fifth too high. The moduli are Voigt's averages, an upper bound. Neighbours are counted within 0.4 Å of the sum of their covalent radii but not across four-membered rings, and their means are over the atoms. The mean bond length averages each kind of bond's median. The formation energy is from the elements' crystals and molecules, whose runs had their own cutoff and k-meshes, with no correction. The electrons' responses are plain r²SCAN's. The spectrum is of independent electrons on a finer mesh, with the empty bands raised by HSE06's shift. Tauc's line is fitted where α is 100,000 to 400,000 per cm. The index is at 1550 nm, from that spectrum alone. The index leaves out the defects' absorption, below the Tauc gap or under 0.25 eV in r²SCAN. A nearly gapless cell's index can be a fifth from the others'.", "check_against_measurements": {"summary": "Against measurements on chalcogenide films and glasses, this method's mean error, and its root-mean-square error in a change, were: density 3% low and 4% (32 cases, and 1 with no value); Young's modulus 14% low and 20% (32 cases); index 7% high and 11% (18 cases); dielectric constant κ 4% high and 24% (8 cases, and 2 with no value); Tauc gap 22% low and 29% (27 cases). Over amorphous materials of all sorts, they were 1% high and 2% for 50 bond lengths, and 1% high and 13% for 53 coordination numbers. Between like materials the Tauc gap did no better than predicting no change. There were too few cases to judge dielectric constant κ. No formation energy or thermal conductivity was compared.", "properties": {"density": {"bar": "met", "least_change_taken_as_resolved": "10%"}, "Young's modulus": {"bar": "missed, with an error in a change of 20%, against a bar of 13% and 44% for predicting no change", "least_change_taken_as_resolved": "22%"}, "refractive index": {"bar": "missed, with an error in a change of 11%, against a bar of 3.5% and 22% for predicting no change", "least_change_taken_as_resolved": "13%"}, "mean bond length": {"bar": "missed, with an error in a change of 2.7% among films, against a bar of 2% and 22% for predicting no change", "least_change_taken_as_resolved": "4%"}, "mean coordination number": {"bar": "missed, with an error in a change of 13% (15% among films), against a bar of 10% and 69% for predicting no change", "least_change_taken_as_resolved": "17%"}}, "failed": {"Tauc gap, between like materials": "an error in a change of 29%, against a bar of 9% and 24% for predicting no change"}}, "atoms_in_the_cell": {"Ge": 19, "Se": 18, "Te": 63}, "density_g_per_cm3": 5.213, "youngs_modulus_gpa": 19.037, "mean_coordination": 2.5, "mean_bond_length_angstrom": 2.646, "formation_energy_ev_per_atom": 0.023, "bulk_modulus_gpa": 14.591, "shear_modulus_gpa": 7.421, "failures": [], "structure_from_the_learned_potential": {"cubic_cell_side_angstrom": 14.982, "positions_angstrom": {"Ge": [[1.273, 12.072, 12.949], [9.943, 5.902, 8.036], [13.401, 7.03, 7.514], [9.226, 13.686, 12.738], [7.007, 14.501, 9.979], [8.95, 0.272, 7.182], [5.996, 5.741, 5.64], [0.246, 0.874, 3.454], [0.308, 11.734, 9.601], [14.966, 4.227, 9.542], [11.722, 13.303, 0.475], [7.122, 8.291, 7.842], [3.343, 13.367, 2.375], [9.537, 6.876, 5.79], [7.159, 9.56, 11.315], [2.53, 4.726, 5.983], [10.965, 3.72, 10.715], [12.137, 0.627, 5.488], [11.834, 2.924, 13.897]], "Se": [[8.062, 1.452, 9.043], [8.962, 9.065, 6.527], [5.353, 7.908, 6.345], [5.7, 13.575, 8.269], [11.265, 0.204, 7.642], [2.403, 10.213, 11.987], [11.423, 12.901, 13.035], [10.703, 3.678, 8.291], [8.87, 13.098, 10.464], [8.936, 4.148, 11.725], [8.582, 1.439, 5.159], [2.445, 1.892, 3.611], [6.316, 10.08, 9.129], [11.501, 7.466, 8.912], [8.045, 5.745, 4.368], [13.1, 8.404, 5.549], [0.209, 13.397, 11.279], [2.829, 13.63, 13.924]], "Te": [[0.486, 7.759, 8.967], [12.657, 9.988, 2.482], [12.077, 11.011, 8.183], [14.635, 11.277, 14.874], [9.235, 1.223, 13.667], [2.754, 1.511, 9.634], [5.768, 0.296, 12.13], [8.547, 5.717, 14.351], [2.782, 10.953, 9.447], [11.593, 6.825, 4.225], [4.673, 9.596, 2.965], [6.162, 7.234, 12.184], [6.954, 13.125, 4.033], [2.851, 2.081, 6.157], [14.033, 1.608, 9.647], [12.96, 5.418, 11.146], [11.879, 1.353, 11.491], [13.546, 4.496, 6.869], [14.624, 1.029, 6.038], [11.443, 13.66, 3.869], [3.986, 11.295, 0.883], [9.467, 14.766, 1.036], [7.282, 10.602, 3.134], [2.645, 5.736, 8.33], [7.489, 12.619, 14.39], [3.398, 11.168, 6.327], [13.647, 3.022, 2.56], [5.696, 4.115, 0.73], [4.422, 1.673, 14.947], [1.399, 6.512, 1.547], [5.903, 1.879, 5.551], [13.151, 1.197, 0.454], [1.288, 14.348, 1.016], [0.28, 5.245, 4.801], [7.09, 7.133, 1.471], [10.533, 11.76, 5.629], [5.188, 8.088, 14.614], [4.064, 5.394, 3.979], [3.255, 3.908, 13.274], [1.766, 7.839, 14.14], [10.351, 9.628, 13.687], [1.453, 9.212, 5.701], [2.553, 13.384, 4.928], [11.171, 2.692, 4.163], [14.187, 12.642, 7.457], [5.452, 14.942, 2.186], [1.509, 3.88, 0.667], [13.637, 9.809, 10.348], [5.85, 11.477, 12.466], [4.985, 2.592, 10.791], [7.973, 12.764, 7.052], [1.015, 2.619, 11.756], [6.339, 3.854, 7.429], [14.231, 4.457, 13.504], [9.72, 9.424, 10.961], [14.162, 8.747, 13.805], [9.9, 4.042, 1.288], [7.525, 2.877, 2.34], [14.164, 12.011, 3.63], [11.06, 7.063, 14.401], [10.33, 11.101, 1.601], [7.723, 6.244, 9.375], [1.133, 9.964, 3.119]]}}, "structure_relaxed_by_dft": {"cubic_cell_side_angstrom": 15.115, "positions_angstrom": {"Ge": [[1.226, 12.068, 13.094], [10.116, 5.933, 8.198], [13.703, 6.989, 7.74], [9.087, 13.716, 12.647], [6.902, 14.616, 9.83], [9.058, 0.325, 7.167], [6.212, 5.831, 5.655], [0.304, 0.987, 3.451], [0.31, 11.988, 9.687], [0.688, 3.973, 9.636], [11.696, 13.582, 0.022], [7.271, 8.346, 7.958], [3.515, 13.395, 2.38], [9.749, 6.964, 5.972], [7.103, 9.596, 11.425], [2.754, 4.8, 6.078], [11.062, 3.782, 10.868], [12.323, 0.709, 5.473], [11.817, 2.539, 14.162]], "Se": [[8.148, 1.408, 9.07], [9.203, 9.144, 6.776], [5.531, 7.981, 6.393], [5.696, 13.724, 8.042], [11.385, 0.316, 7.62], [2.251, 10.218, 11.971], [11.334, 13.004, 12.792], [10.856, 3.708, 8.436], [8.688, 13.122, 10.393], [9.037, 4.24, 11.844], [8.584, 1.371, 5.121], [2.506, 2.037, 3.613], [6.377, 10.134, 9.203], [11.799, 7.358, 9.198], [8.285, 5.939, 4.42], [13.299, 8.435, 5.841], [0.13, 13.489, 11.52], [2.89, 13.575, 13.978]], "Te": [[0.614, 7.946, 9.109], [12.671, 10.231, 2.539], [12.282, 11.108, 8.222], [14.754, 11.365, 15.094], [9.057, 1.16, 13.494], [2.491, 1.759, 9.397], [5.554, 0.337, 11.922], [8.59, 5.778, 14.72], [2.796, 11.249, 9.607], [11.855, 6.846, 4.484], [4.894, 9.655, 3.164], [6.166, 7.262, 12.309], [7.179, 13.146, 4.169], [2.924, 2.137, 6.178], [14.203, 1.496, 9.968], [13.107, 5.431, 11.371], [11.874, 1.334, 11.536], [14.044, 4.462, 7.02], [14.815, 1.06, 6.067], [11.434, 13.991, 3.843], [4.196, 11.23, 0.984], [9.376, 14.85, 0.754], [7.501, 10.592, 3.31], [2.786, 5.824, 8.463], [7.435, 12.659, 14.408], [3.448, 11.423, 6.406], [13.758, 3.151, 2.499], [5.735, 3.906, 0.531], [4.359, 1.52, 0.061], [1.232, 6.786, 1.541], [5.99, 1.898, 5.626], [13.163, 0.834, 0.73], [1.488, 14.338, 0.935], [0.49, 5.342, 4.946], [6.975, 7.325, 1.453], [10.747, 12.02, 5.652], [5.001, 7.989, 14.682], [4.284, 5.382, 4.008], [3.074, 4.073, 13.6], [1.3, 7.703, 14.069], [10.234, 9.635, 13.886], [1.503, 9.459, 5.784], [2.624, 13.56, 4.899], [11.476, 2.882, 4.166], [14.304, 12.89, 7.541], [5.541, 15.093, 2.214], [1.81, 4.077, 0.984], [13.883, 9.95, 10.346], [5.755, 11.531, 12.497], [4.786, 2.679, 10.762], [8.14, 12.889, 6.944], [0.962, 2.482, 12.119], [6.538, 3.94, 7.436], [14.166, 4.078, 13.569], [9.69, 9.529, 11.17], [13.972, 8.958, 13.886], [9.891, 3.98, 1.408], [7.423, 3.132, 2.555], [14.282, 12.236, 3.64], [11.084, 7.174, 14.784], [10.518, 11.578, 1.501], [7.861, 6.304, 9.504], [1.089, 10.21, 3.2]]}}, "run_times": ["melt and quench on a learned NEP in LAMMPS, and an anneal on PET-MAD-S 1.6, 6 runs (100 atoms): 673 to 1,241 s each on 4 vCPUs (AMD EPYC, Intel Xeon).", "r²SCAN+rVV10 relaxation in VASP, 6 runs (100 atoms): 994 to 2,488 s each on 16 vCPUs (AMD EPYC, Intel Xeon).", "r²SCAN response to a field in VASP, 2 runs (100 atoms): 2,287 to 7,754 s each on 16 vCPUs (Intel Xeon).", "r²SCAN+rVV10 force constants in VASP, 2 runs (100 atoms): 720 to 729 s each on 16 vCPUs (AMD EPYC).", "r²SCAN+rVV10 elastic constants in VASP, 6 runs (100 atoms): 1,198 to 2,299 s each on 16 vCPUs (AMD EPYC, Intel Xeon).", "HSE06 levels in VASP, 4 runs (100 atoms): 135 to 316 s each on 16 vCPUs (AMD EPYC, Intel Xeon).", "r²SCAN optical spectrum in VASP, 4 runs (100 atoms): 642 to 1,200 s each on 16 vCPUs (AMD EPYC, Intel Xeon).", "r²SCAN response to a field in VASP, with no result, 2 runs: 125 to 9,834 s each on 16 vCPUs (AMD EPYC, Intel Xeon)."]}